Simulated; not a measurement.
{"formula": "Cu2FeCl6", "space_group": "P-1", "property": "magnetic ground state among collinear orders", "method": {"name": "r²SCAN+U+rVV10 (U = 2.5 eV on Fe)", "program": "dft", "known_error": "On oxides and halides with a U in our tests, it told rightly whether a magnet has a net moment or is an antiferromagnet in 158 of 184, missed measured ordered moments by 0.3 μB on average, and gave an order to 10 of 11 that really have none. Its competing phases and elements may have used any of our builds. Put on one zero, their energies agreed within 0.13 meV per atom in nine of ten, but about one magnetic run in fifty ended in another state."}, "notes": ["The moments are spins alone, and a site's is that within a sphere whose radius is about 0.4 of its atom's shortest bond.", "A label such as Cu1 counts that element's sites, in the structure's order.", "r²SCAN binds monovalent Cu in halides too weakly against divalent Cu and the metal, by 0.3 to 0.5 eV for each Cu atom in our tests against measurement. So it makes the real CuCl, CuBr and CuI unstable, and halides with less Cu too stable."], "caution": "Some of these results are doubtful; see the notes after them.", "values": {"magnetic_order": "antiferromagnetic", "kind_of_order_is_decided_in_this_method": true, "net_moment_μB_per_formula_unit": 0.0, "site_moments_μB": {"Cu1": [0.32, -0.32], "Cu2": [0.39, -0.39], "Fe": [3.87, -3.87], "Cl3": [0.1, -0.1], "Cl4": [0.15, -0.15], "Cl1": [0.14, -0.14], "Cl5": [0.1, -0.1], "Cl6": [0.08, -0.08], "Cl2": [0.09, -0.09]}, "list_of_orders_from_another_structure_or_filling": [{"order": "the ground state's order (spins opposed in none of the Cu–Cu pairs at 3.20 Å, half of the Cu–Fe pairs at 3.86 Å, half at 3.96 Å and all of the Fe–Fe pairs at 6.52 Å)", "energy_meV_per_magnetic_atom": -1.1}, {"order": "parallel spins", "energy_meV_per_magnetic_atom": 0}, {"order": "Cu opposed to Fe (spins opposed in none of the Cu–Cu pairs at 3.20 Å, all of the Cu–Fe pairs at 3.86 Å, all at 3.96 Å and none of the Fe–Fe pairs at 6.52 Å)", "energy_meV_per_magnetic_atom": 2.9}, {"order": "spins opposed in all of the Cu–Cu pairs at 3.20 Å, all of the Cu–Fe pairs at 3.86 Å, none at 3.96 Å and all of the Fe–Fe pairs at 6.52 Å (0.2 μB on Cu)", "energy_meV_per_magnetic_atom": 21}]}, "structure": {"cell": {"a": 5.877, "b": 8.986, "c": 9.06, "alpha": 84.2, "beta": 71.65, "gamma": 72.87}, "sites": [["Cu", "2i", 0.0744, 0.2827, 0.3227], ["Cu", "2i", 0.2414, 0.8127, 0.791], ["Fe", "2i", 0.0078, 0.7344, 0.2419], ["Cl", "2i", 0.1369, 0.4653, 0.7629], ["Cl", "2i", 0.1654, 0.1227, 0.1321], ["Cl", "2i", 0.1767, 0.7382, 0.4307], ["Cl", "2i", 0.323, 0.0585, 0.7256], ["Cl", "2i", 0.3299, 0.7224, 0.0291], ["Cl", "2i", 0.4055, 0.328, 0.3633]], "relaxed_in": "r²SCAN+U+rVV10 (U = 2.5 eV on Fe)", "starting_structure": "a calculated one from the Alexandria database"}, "ground_state": {"method": "r²SCAN+U+rVV10", "program": "dft", "energy_above_hull_meV_per_atom": 87}, "notes_on_the_results": {"notes": ["By their coarse meshes of k-points, the list's energies can be several meV off.", "The runs in the list of orders had another structure, spin state or filling of the orbitals than the ground state, so their energies don't measure the coupling of its spins.", "The crystal's relaxation moved far from the starting structure.", "The crystal's relaxation began in space group C2/c with 18 atoms in the primitive cell, and didn't keep that symmetry.", "Spins are parallel out to 3.68 Å, and opposed in all of the Cu1–Fe pairs at 3.81 Å and in none of the Cu2–Fe pairs at 3.91 Å.", "This is the lowest state found from 31 collinear starts. The list's distances and energies, per Cu or Fe atom, are from rougher runs with fewer k-points, on one structure from earlier in the search, far from the final one. With the two compared states relaxed and with the full k-points, this state lies 3.1 meV per Cu or Fe atom below parallel spins. The list leaves out further states, from +5.4 up.", "Parallel spins gain 35 meV per Cu or Fe atom by a distortion that changes the crystal's symmetry, to which an opposed order led, and the comparison allows for that.", "The crystal has moments on Cu, which has no U, and in our tests on such compounds the gap in r²SCAN+U+rVV10 was typically a third of HSE06's."]}}